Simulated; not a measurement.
{"formula": "CaNi2(PO4)2", "space_group": "R-3", "property": "orbital make-up of the electronic states", "method": {"name": "r²SCAN+U (U = 2.4 eV on Ni), with Löwdin's projections of the states", "program": "our DFT code", "known_error": "In our tests on eleven compounds of Cr to Ni, VASP's U, which acts on other orbitals than our DFT code's, gave the d states 1 to 9 points more of the valence edge, in one made the lowest empty state another band's, and moved the d states' centre up by up to 0.4 eV and the anion's p down by up to 0.6 in the five where those were compared, while another choice of orbitals often changes a share by 10 to 60% of itself."}, "notes": ["Our DFT code projects the states on free atoms' orbitals, made orthogonal by Löwdin's method, and our own script averages over energy, so counts and shares are approximate.", "A shell's centre is the mean energy of the middle 80% of its filled states, over all its element's atoms, and its marks are the means around their 10% and 90% points. Its count includes its share of the bonds, so a formally empty shell has one too.", "What a shell has below the lowest energy that is counted, as in the 2s bands of N, O and F, is left out, so its count can be short.", "Energies are from the valence-band top, and states are counted down to −12 eV. A shell may have gaps between its marks, so its centre is a mean and needn't be a level. Weight in a distant band can pull a mark far out, and the centre too.", "The U lowers the filled states of the shell that it acts on and raises the empty ones, so these figures depend on its size.", "The shares of the highest filled and the lowest empty state are means over any states that are degenerate with them. Those within 0.3 eV can differ, since a flatter band nearby can outweigh that state.", "The rest of the states lies in shells that aren't named, such as most elements' outer s, or in no orbital, as between the atoms. Most metals' empty p shells aren't projected on, so their neighbours' counts and shares take in part of that weight.", "The empty d shell of Ca is projected on for the shares, and not for the counts.", "The d shell of Ca is wide enough to take in part of the neighbours' states, so its weight in the filled states can be too high.", "The remaining notes are on the crystal's structure and ground state.", "In our tests on oxides of divalent Mn or Ni, the gap in r²SCAN with a U was mostly too narrow, by up to 1.8 eV.", "r²SCAN+U can choose the wrong magnetic order, or give one to a crystal that really has none."], "caution": "The crystal's structure or ground state is in some doubt; see the notes after the results.", "structure": {"cell": {"a": 4.758, "c": 21.163}, "sites": [["Ca", "3a", 0, 0, 0], ["Ni", "6c", 0, 0, 0.1711], ["P", "6c", 0, 0, 0.4179], ["O", "6c", 0, 0, 0.3469], ["O", "18f", 0.0155, 0.3664, 0.2245]], "relaxed_in": "r²SCAN+U (U = 2.4 eV on Ni)", "starting_structure": "a calculated one from the Open Quantum Materials Database"}, "values": {"filled_shells": {"Ni 3d": {"electrons_per_atom": 8.2, "centre_eV": -2.43, "lower_mark_eV": -5.2, "upper_mark_eV": -0.7}, "P 3p": {"electrons_per_atom": 1.1, "centre_eV": -5.2, "lower_mark_eV": -6.8, "upper_mark_eV": -2.2}, "O 2p": {"electrons_per_atom": 5.1, "centre_eV": -3.0, "lower_mark_eV": -6.8, "upper_mark_eV": -0.4}}, "shares_within_0.3_eV_of_the_valence_band_top_percent": {"O 2p": 79, "Ni 3d": 18, "Ca 3d": 1, "the rest": 2}, "shares_within_0.3_eV_of_the_conduction_band_bottom_percent": {"Ni 3d": 85, "O 2p": 9, "P 3p": 1, "the rest": 4}, "shares_of_the_highest_filled_state_percent": {"O 2p": 74, "Ni 3d": 23, "the rest": 2}, "shares_of_the_lowest_empty_state_percent": {"Ni 3d": 84, "O 2p": 8, "P 3p": 2, "the rest": 5}}, "ground_state": {"method": "r²SCAN+U", "program": "our DFT code", "energy_above_hull_meV_per_atom": 42, "magnetic_order": "antiferromagnetic"}, "notes_on_the_results": {"notes": ["The remaining notes are on the crystal's structure and ground state.", "Another structure of this formula, one from the Materials Project in space group C2/c, lies 29 meV per atom below the crystal.", "In rougher runs, whose k-points may differ, another magnetic order lies only 0.4 meV per Ni above the one that is given, and has a gap in r²SCAN+U that is about 0.3 eV narrower."]}, "run_times": {"this_property": ["Our DFT code, r²SCAN+U single point with density of states, 2 runs (13 atoms, 6×6×6 k-mesh, 14×14×14 k-mesh for the density of states, spin-polarised): 82 s to 2.9 min each on 16 vCPUs.", "Of these, the runs added for the analysis of the shells (methods run: r²SCAN+U) used 47 vCPU-minutes.", "Of these, the runs added for the analysis of the band edges (methods run: r²SCAN+U) used 22 vCPU-minutes.", "A calculation may also rest on runs that weren't added for it."]}}